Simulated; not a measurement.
{"material": "amorphous SiO₂/largely crystalline HfO₂ with an oxide layer of 50% Ge and 50% Sr", "family": "dipole layers between amorphous silica and largely crystalline hafnia", "design": {"dopant": "Ge", "codopant": "Sr", "share": 50}, "added_cations_1e14_per_cm2": {"Ge": 3.63, "Sr": 3.63}, "method": "Learned potentials made this structure. NEP89 quenched the two films, and PET-MAD relaxed them, and then, with every mass set to 25 u, melted the middle of the stack at 5000 K, held it at 3200 K for 4.5 ps, cooled it to 1400 K in 9 ps and then to 100 K, and relaxed it. r²SCAN at 500 eV (PAW, Γ point, dipole correction) then relaxed it for up to 12 steps, towards 0.12 eV/Å. Atoms tagged 0 stayed where the potentials put them, and those tagged 2 moved as one body. The undoped stacks' and crystalline oxides' values were calculated beforehand in the DFT code, with the same PAW files. A threshold shift is the vacuum step of a blank, which is the same stack with a layer of HfO₂, less this stack's.", "check_against_measurements": "This method missed its check: for six elements, differences between mean shifts were 0.32 V off, where 0.25 was allowed and predicting no change gives 0.44. That supports a large change's direction, and not its size. The other quantities are unchecked. No measured shift was compared for Ge. Measured with Sr alone, in other stacks: the most negative of five caps of unknown dose (Kirsch et al., Applied Physics Letters, 2008), whose shifts were 0.25 to 0.6 V in size (Sivasubramani et al., VLSI Symposium 2007).", "limits": "There is no silicon channel, gate metal or fixed charge, and the layer was put at the interface by hand. The potentials have no explicit long-range electrostatics. PET-MAD's energies favour large dipoles more than r²SCAN's do, so it probably exaggerates differences between layers. The slab's free faces can set its gap. The melt's height is fixed by an assumed volume for each oxide, which the added thickness mostly repeats.", "note": "This is one small glass. Its step scatters from glass to glass by 0.6 to 1.2 V, depending on the layer, so only the mean of many is a prediction. A state's shares are as the DFT code divides it among the atoms, and another division would give other shares.", "zero_of_the_shifts": "The blank only adds HfO₂ to HfO₂, which should shift nothing, yet its vacuum step lies 0.26 ± 0.05 V from that of the stack with no layer, for an unknown cause. So the zero of these shifts is unsure by about that much, and those from the blank were mostly more negative than the measured ones.", "threshold_shift_of_all_cells_V": {"mean": -0.64, "standard_error": 0.074, "cells": 128, "mean_from_the_stack_with_no_layer": -0.375}, "r2SCAN": {"vacuum_step_hafnia_less_silica_eV": 0.181, "slab_gap_eV": 3.58, "highest_filled_state_shares": {"O": 0.95, "Si": 0.0, "Hf": 0.05, "Sr": 0.0, "Ge": 0.0}, "lowest_empty_state_shares": {"O": 0.65, "Si": 0.16, "Hf": 0.02, "Sr": 0.03, "Ge": 0.14}, "threshold_shift_V": -2.021, "largest_force_left_eV_per_angstrom": 0.113, "dopants": {"Ge": {"effective_coordination_number": 4.2, "oxygen_bond_angstrom": 1.781, "share_of_its_oxygens_on_Si": 0.47, "share_of_its_oxygens_on_Hf": 0.53}, "Sr": {"effective_coordination_number": 5.19, "oxygen_bond_angstrom": 2.56, "share_of_its_oxygens_on_Si": 0.32, "share_of_its_oxygens_on_Hf": 0.84}}, "Si_O_Si_bridges": 41, "oxygens_on_one_Si": 14, "O_O_bonds": 0}, "structure_from_the_learned_potentials": {"cell_angstrom": [10.5, 10.5, 29.0], "elements": "O Si O Si O O Si Si O Si O Si O O O O Si O O O O Si Si O O O Si O O O O O Si O O O O Si O O O O Si O O Si Si Si O O O Si O O Si O O O O O O Si Si O O O O O Si Si Si Si O Hf O O Hf O O O Hf Hf O O O Hf O Hf O Hf O O Hf O O O O Hf O O O O O Hf Hf O O Hf Hf O O Hf Hf O Hf O O Hf O O O O O O O O Hf O Hf O Hf O O O O O O Hf O O O Hf Hf Hf Sr O O Sr O Sr O Ge Sr O O O O Ge Ge O Ge O O O", "tags": "00111000011111000101011110011001010101110110101111110011011000000000001111222222211212111121222212111111212122222222212111122221112212121111211111111111111111111111", "positions_angstrom": [[10.264, 2.8, 5.411], [2.263, 7.018, 6.956], [3.454, 4.511, 10.192], [6.066, 1.662, 11.39], [3.88, 9.112, 9.688], [3.798, 2.827, 8.2], [10.419, 5.594, 7.451], [8.931, 3.667, 5.92], [3.517, 6.931, 5.952], [6.412, 8.359, 12.316], [5.237, 0.399, 10.86], [3.785, 2.976, 9.814], [8.413, 3.381, 12.605], [6.053, 1.868, 13.038], [2.628, 7.058, 8.536], [5.298, 7.05, 7.776], [6.586, 6.3, 8.368], [7.028, 9.618, 13.203], [7.691, 7.498, 8.433], [9.215, 6.779, 10.691], [1.378, 5.684, 6.772], [8.662, 9.787, 13.537], [1.953, 1.562, 14.517], [8.951, 2.749, 9.838], [0.591, 0.314, 10.866], [4.754, 1.205, 6.259], [3.985, 2.627, 6.596], [6.28, 8.668, 10.697], [8.876, 9.439, 15.106], [5.816, 10.239, 8.23], [1.142, 0.468, 6.041], [3.535, 6.942, 11.011], [9.658, 3.0, 8.481], [1.963, 1.354, 12.908], [2.437, 2.69, 6.048], [3.402, 1.01, 14.995], [10.167, 6.987, 8.227], [9.061, 7.161, 12.282], [5.265, 2.82, 10.552], [4.494, 3.888, 16.298], [7.506, 3.908, 5.134], [1.44, 8.376, 10.487], [5.368, 9.705, 9.78], [3.308, 9.922, 7.351], [8.967, 0.881, 13.274], [5.055, 7.336, 6.189], [0.496, 9.555, 9.885], [9.094, 7.572, 9.281], [6.105, 5.77, 9.862], [7.653, 1.406, 11.163], [9.458, 9.107, 9.648], [4.73, 6.451, 13.786], [1.452, 8.335, 6.447], [1.031, 9.946, 8.448], [2.869, 7.879, 9.897], [2.583, 2.079, 10.47], [5.306, 8.948, 5.965], [0.127, 2.632, 11.657], [9.437, 8.778, 12.539], [5.923, 6.235, 5.323], [10.247, 4.506, 8.633], [1.723, 9.815, 7.026], [6.281, 4.722, 5.895], [6.855, 5.044, 7.384], [4.933, 3.802, 5.967], [8.547, 2.899, 7.303], [9.44, 5.187, 6.23], [0.447, 2.175, 7.896], [0.943, 2.064, 6.326], [4.836, 10.209, 6.924], [1.371, 1.594, 11.443], [8.991, 2.418, 11.389], [5.817, 6.109, 14.918], [1.302, 3.948, 16.791], [0.581, 6.385, 23.803], [0.576, 8.827, 23.865], [9.33, 2.439, 23.442], [2.327, 6.434, 21.844], [4.076, 6.384, 23.801], [2.328, 1.187, 21.86], [2.327, 7.68, 23.433], [10.119, 9.957, 16.65], [4.16, 0.464, 17.496], [9.327, 9.159, 22.051], [5.062, 7.924, 13.09], [5.83, 2.439, 23.442], [6.339, 1.457, 17.547], [7.773, 2.788, 17.333], [1.018, 5.671, 15.679], [2.274, 6.267, 19.67], [5.824, 6.438, 21.844], [0.366, 2.514, 19.79], [0.58, 5.022, 22.326], [2.328, 3.905, 22.045], [7.579, 8.827, 23.866], [0.578, 3.584, 23.861], [2.841, 7.918, 18.484], [9.328, 7.683, 23.435], [5.442, 6.366, 17.614], [8.294, 2.679, 19.318], [9.352, 6.159, 18.602], [7.018, 7.585, 19.546], [1.422, 10.357, 18.032], [6.004, 5.784, 19.486], [4.078, 10.274, 22.342], [0.796, 7.854, 19.943], [9.331, 6.435, 21.848], [9.532, 4.318, 19.5], [7.579, 10.275, 22.345], [5.83, 3.91, 22.047], [7.579, 1.142, 23.819], [2.328, 2.437, 23.443], [0.578, 10.274, 22.343], [9.332, 3.905, 22.043], [7.581, 5.021, 22.324], [0.581, 1.14, 23.819], [4.076, 8.825, 23.863], [9.346, 1.013, 19.649], [4.079, 1.139, 23.818], [4.886, 5.32, 12.562], [4.088, 5.491, 20.156], [0.605, 10.435, 20.259], [9.924, 3.852, 17.454], [5.829, 9.163, 22.055], [7.582, 3.584, 23.857], [5.829, 1.191, 21.86], [5.827, 7.681, 23.433], [3.935, 2.409, 19.764], [9.006, 7.756, 19.664], [7.561, 2.024, 15.338], [4.078, 5.021, 22.326], [2.327, 9.16, 22.052], [7.716, 5.02, 20.266], [9.329, 1.186, 21.862], [0.742, 5.087, 20.233], [7.576, 6.387, 23.797], [3.271, 10.161, 19.983], [2.165, 1.572, 19.658], [1.13, 8.458, 16.256], [7.906, 10.223, 20.182], [4.077, 3.582, 23.859], [4.575, 2.538, 17.902], [2.746, 10.148, 16.427], [2.517, 7.038, 16.344], [5.702, 0.282, 15.326], [9.836, 6.261, 13.313], [0.997, 0.534, 15.376], [9.203, 6.403, 16.073], [1.554, 3.09, 14.889], [5.722, 9.795, 19.163], [7.438, 7.133, 12.501], [5.769, 5.105, 16.431], [1.386, 5.11, 13.353], [9.291, 8.779, 17.99], [9.242, 1.028, 17.554], [2.296, 5.446, 17.805], [3.237, 6.4, 14.418], [1.839, 9.198, 19.409], [7.724, 2.168, 13.669], [2.375, 2.519, 17.727], [4.656, 5.604, 10.852], [3.808, 8.607, 15.921], [6.112, 3.93, 18.363], [7.478, 4.598, 16.315]]}, "structure_after_r2SCAN": {"cell_angstrom": [10.5, 10.5, 29.0], "elements": "O Si O Si O O Si Si O Si O Si O O O O Si O O O O Si Si O O O Si O O O O O Si O O O O Si O O O O Si O O Si Si Si O O O Si O O Si O O O O O O Si Si O O O O O Si Si Si Si O Hf O O Hf O O O Hf Hf O O O Hf O Hf O Hf O O Hf O O O O Hf O O O O O Hf Hf O O Hf Hf O O Hf Hf O Hf O O Hf O O O O O O O O Hf O Hf O Hf O O O O O O Hf O O O Hf Hf Hf Sr O O Sr O Sr O Ge Sr O O O O Ge Ge O Ge O O O", "tags": "00111000011111000101011110011001010101110110101111110011011000000000001111222222211212111121222212111111212122222222212111122221112212121111211111111111111111111111", "positions_angstrom": [[10.264, 2.8, 5.411], [2.263, 7.018, 6.956], [3.432, 4.516, 10.146], [6.032, 1.634, 11.373], [3.875, 9.095, 9.67], [3.798, 2.827, 8.2], [10.419, 5.594, 7.451], [8.931, 3.667, 5.92], [3.517, 6.931, 5.952], [6.423, 8.3, 12.271], [5.203, 0.367, 10.853], [3.746, 2.97, 9.81], [8.352, 3.354, 12.578], [6.036, 1.821, 13.009], [2.628, 7.058, 8.536], [5.298, 7.05, 7.776], [6.586, 6.3, 8.368], [7.034, 9.572, 13.126], [7.691, 7.498, 8.433], [9.229, 6.739, 10.654], [1.378, 5.684, 6.772], [8.664, 9.755, 13.456], [1.973, 1.502, 14.437], [8.918, 2.785, 9.823], [0.539, 0.318, 10.828], [4.754, 1.205, 6.259], [3.985, 2.627, 6.596], [6.28, 8.636, 10.656], [8.873, 9.402, 15.015], [5.816, 10.239, 8.23], [1.142, 0.468, 6.041], [3.527, 6.922, 11.0], [9.658, 3.0, 8.481], [1.96, 1.318, 12.826], [2.437, 2.69, 6.048], [3.421, 0.92, 14.872], [10.167, 6.987, 8.227], [9.076, 7.119, 12.248], [5.208, 2.794, 10.559], [4.598, 3.735, 16.134], [7.506, 3.908, 5.134], [1.434, 8.377, 10.482], [5.362, 9.684, 9.774], [3.308, 9.922, 7.351], [8.942, 0.85, 13.162], [5.055, 7.336, 6.189], [0.48, 9.543, 9.879], [9.09, 7.563, 9.276], [6.099, 5.749, 9.84], [7.608, 1.395, 11.08], [9.448, 9.096, 9.629], [4.778, 6.362, 13.733], [1.452, 8.335, 6.447], [1.031, 9.946, 8.448], [2.863, 7.872, 9.903], [2.514, 2.098, 10.414], [5.306, 8.948, 5.965], [0.077, 2.619, 11.625], [9.446, 8.739, 12.469], [5.923, 6.235, 5.323], [10.247, 4.506, 8.633], [1.723, 9.815, 7.026], [6.281, 4.722, 5.895], [6.855, 5.044, 7.384], [4.933, 3.802, 5.967], [8.547, 2.899, 7.303], [9.44, 5.187, 6.23], [0.447, 2.175, 7.896], [0.943, 2.064, 6.326], [4.836, 10.209, 6.924], [1.323, 1.593, 11.399], [8.94, 2.404, 11.368], [5.896, 6.001, 14.818], [1.342, 3.871, 16.709], [0.628, 6.303, 23.675], [0.623, 8.745, 23.736], [9.378, 2.357, 23.314], [2.374, 6.352, 21.716], [4.124, 6.302, 23.673], [2.375, 1.105, 21.732], [2.374, 7.598, 23.305], [10.148, 9.879, 16.555], [4.192, 0.362, 17.355], [9.375, 9.077, 21.923], [5.083, 7.841, 13.036], [5.877, 2.357, 23.314], [6.382, 1.334, 17.481], [7.811, 2.68, 17.262], [1.053, 5.594, 15.588], [2.311, 6.191, 19.557], [5.872, 6.356, 21.716], [0.416, 2.433, 19.67], [0.627, 4.94, 22.198], [2.375, 3.823, 21.917], [7.626, 8.745, 23.738], [0.626, 3.502, 23.733], [2.848, 7.837, 18.341], [9.375, 7.601, 23.307], [5.482, 6.247, 17.479], [8.34, 2.597, 19.239], [9.402, 6.091, 18.513], [7.049, 7.495, 19.394], [1.437, 10.268, 17.892], [6.042, 5.685, 19.364], [4.125, 10.192, 22.214], [0.823, 7.776, 19.824], [9.378, 6.353, 21.719], [9.577, 4.245, 19.402], [7.627, 10.193, 22.217], [5.877, 3.828, 21.919], [7.627, 1.06, 23.691], [2.376, 2.355, 23.314], [0.625, 10.192, 22.215], [9.379, 3.823, 21.915], [7.629, 4.939, 22.196], [0.629, 1.058, 23.691], [4.124, 8.743, 23.735], [9.393, 0.936, 19.549], [4.127, 1.057, 23.69], [4.919, 5.247, 12.493], [4.126, 5.419, 20.027], [0.65, 10.355, 20.13], [9.972, 3.769, 17.36], [5.877, 9.081, 21.927], [7.629, 3.502, 23.729], [5.876, 1.109, 21.732], [5.875, 7.599, 23.305], [3.988, 2.307, 19.642], [9.024, 7.689, 19.573], [7.592, 1.883, 15.294], [4.125, 4.939, 22.198], [2.374, 9.078, 21.924], [7.755, 4.948, 20.137], [9.376, 1.104, 21.733], [0.799, 5.005, 20.108], [7.624, 6.305, 23.669], [3.3, 10.068, 19.839], [2.212, 1.493, 19.559], [1.172, 8.386, 16.12], [7.972, 10.103, 20.054], [4.125, 3.5, 23.73], [4.617, 2.433, 17.785], [2.763, 10.056, 16.295], [2.55, 6.963, 16.256], [5.722, 0.132, 15.3], [9.867, 6.216, 13.256], [1.0, 0.476, 15.261], [9.244, 6.296, 16.018], [1.597, 3.032, 14.807], [5.771, 9.74, 19.072], [7.456, 7.082, 12.446], [5.835, 4.978, 16.311], [1.423, 5.052, 13.295], [9.336, 8.691, 17.879], [9.281, 0.948, 17.456], [2.356, 5.356, 17.696], [3.289, 6.286, 14.352], [1.858, 9.121, 19.277], [7.697, 2.121, 13.643], [2.428, 2.432, 17.604], [4.644, 5.584, 10.817], [3.84, 8.525, 15.788], [6.146, 3.826, 18.247], [7.546, 4.477, 16.211]]}, "run_times": ["melt and quench of 2 cells with the learned potential PET-MAD, 64 runs (164 atoms): 3,518 to 6,139 s each on 4 vCPUs (AMD EPYC).", "r²SCAN relaxation, 128 runs (164 atoms): 112 to 991 s each on 16 vCPUs (AMD EPYC, Intel Xeon).", "HSE06 single point, 4 runs (164 atoms): 433 to 729 s each on 16 vCPUs (AMD EPYC, Intel Xeon)."]}